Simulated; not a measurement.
{"material": "amorphous Al₅₆Hf₃₃Si₁₁ oxynitride with 50% N", "nominal_atomic_percent": {"Al": 23.57, "Hf": 13.89, "N": 28.96, "O": 28.96, "Si": 4.63}, "how_its_cells_were_made": "The learned potential PET-MAD-S 1.6 cooled 6 melts of about 100 atoms (starting temperature 4000 to 4400 K) at 88 to 97 K/ps, with its pressure corrected to DFT's, to 45% of their starting temperature, and then to 300 K in a few ps. VASP, in r²SCAN+rVV10 without spin, then relaxed each glass's atoms and volume at 0 K. Springs kept the hot anions from pairing. So fast a quench leaves more disorder than a real glass has, and the composition may really crystallise or unmix.", "cell": "Number 5 of 6. One cell's values scatter about the glass's.", "atoms_in_the_cell": {"Al": 25, "Hf": 14, "N": 29, "O": 30, "Si": 4}, "structure": {"method": "A learned potential's quench, last relaxed in r²SCAN+rVV10 by our DFT code.", "cubic_cell_side_angstrom": 10.699, "positions_angstrom": {"Al": [[10.33, 9.5, 7.32], [6.01, 6.89, 4.83], [5.67, 1.25, 5.71], [7.86, 3.47, 8.81], [1.5, 9.73, 4.65], [4.79, 3.02, 7.72], [6.82, 4.36, 5.78], [8.03, 3.57, 0.66], [8.9, 7.94, 1.39], [2.83, 2.63, 2.35], [4.17, 0.47, 3.09], [4.89, 10.47, 7.94], [6.3, 8.37, 1.73], [3.68, 5.27, 7.19], [4.05, 8.24, 3.53], [7.48, 9.19, 9.64], [6.59, 6.23, 10.56], [9.37, 2.84, 6.68], [5.71, 7.59, 7.78], [6.63, 9.82, 4.55], [7.5, 5.34, 2.63], [0.42, 9.43, 10.12], [4.9, 4.61, 1.63], [4.34, 3.55, 4.59], [10.38, 1.59, 9.11]], "Hf": [[7.54, 0.44, 1.71], [10.28, 3.54, 3.33], [2.34, 0.72, 7.79], [3.0, 8.08, 6.68], [0.66, 0.88, 1.48], [1.17, 8.45, 2.11], [9.62, 0.43, 4.19], [1.15, 4.48, 6.36], [8.38, 6.35, 7.72], [3.67, 10.33, 0.22], [1.12, 6.73, 9.03], [2.68, 3.3, 10.08], [10.33, 7.15, 4.74], [2.6, 5.97, 4.12]], "N": [[1.5, 7.85, 4.61], [6.99, 7.46, 9.12], [9.42, 3.14, 9.95], [7.25, 1.93, 0.29], [0.16, 3.26, 7.76], [8.15, 4.26, 7.09], [7.08, 5.48, 4.36], [1.73, 9.77, 0.66], [0.67, 8.59, 8.5], [7.11, 0.15, 6.15], [3.33, 10.1, 8.86], [1.88, 6.22, 7.14], [1.08, 2.85, 2.23], [7.44, 6.82, 1.46], [0.57, 10.32, 3.12], [6.48, 0.04, 8.96], [4.86, 5.93, 0.42], [9.8, 2.4, 4.99], [5.92, 8.31, 3.61], [0.39, 5.22, 4.51], [4.66, 8.62, 0.8], [3.35, 3.86, 8.37], [2.95, 7.14, 2.35], [4.05, 7.1, 5.12], [9.97, 5.8, 8.83], [7.99, 10.29, 3.51], [2.96, 4.28, 5.54], [7.75, 9.34, 0.75], [4.39, 1.35, 7.04]], "O": [[4.17, 6.81, 7.95], [1.16, 4.59, 10.04], [3.68, 3.49, 1.11], [9.47, 7.46, 6.52], [1.58, 1.69, 9.65], [3.74, 2.12, 3.75], [5.96, 2.88, 5.09], [2.33, 10.05, 6.21], [2.42, 7.12, 10.49], [4.97, 9.0, 7.01], [2.93, 0.97, 1.72], [8.96, 4.38, 2.06], [9.45, 1.49, 2.29], [3.11, 9.73, 3.54], [10.42, 8.12, 0.49], [8.61, 1.64, 7.91], [7.39, 4.74, 10.0], [8.67, 9.69, 8.2], [10.43, 9.75, 5.54], [6.7, 7.0, 6.47], [9.9, 7.69, 2.87], [10.23, 0.29, 10.41], [0.27, 0.46, 7.78], [6.25, 2.69, 8.67], [4.49, 1.51, 10.14], [5.49, 0.23, 1.85], [5.22, 0.17, 4.46], [4.19, 4.76, 3.29], [6.54, 4.09, 1.79], [5.32, 4.53, 6.81]], "Si": [[3.75, 7.15, 0.74], [6.1, 1.54, 9.89], [7.72, 0.26, 7.68], [10.47, 4.23, 9.2]]}}, "density": {"method": "The volume that VASP's r²SCAN+rVV10 gave after the learned potential's quench.", "known_error": "It was 4% from the measured density (root mean square) in 45 oxide glasses and dense films.", "g_per_cm3": 5.66}, "thermal_conductivity": {"method": "Calculated by the harmonic theory of Allen and Feldman, in r²SCAN+rVV10 without spin, by our plane-wave PAW DFT code. That relaxed the cell's atoms again at its volume, to 0.003 eV/Å, and found its force constants by perturbation theory, at 500 eV and Γ. They were interpolated to 4×4×4 wavevectors, with the long-ranged forces of the Born charges. A mode's diffusivity sums its couplings to the others by the heat flux, and we gave that sum's delta function a Gaussian's standard deviation of 1.4 meV, which is four spacings of the lower half of the modes. The modes have Bose–Einstein statistics, and the structure is frozen at every temperature. Anharmonicity, the long free paths of sound waves, any electrons' heat and a film's interfaces are left out.", "known_error": "It usually reads low, and it failed its check on films. For about 55 bulk oxide glasses at room temperature, it gave a median 0.8 of the measured value, and 0.65 to 1.1 for eight in ten. About a quarter of those were measured as diffusivities, which we multiplied by our own heat capacities. For 19 oxide and nitride films the median was 0.8 too, but that range was 0.5 to 1.6, and it predicted the changes between one laboratory's films no better than assuming none. In–Zn and In–Ga–Zn oxides read 0.45 to 0.75, and no oxide of Hf or Zr could be checked. Other temperatures are nearly unchecked, and the cold values can be much lower still, as Si₃N₄'s was at 100 K.", "at_300_k_w_per_m_k": 0.87, "along_x_y_and_z_at_300_k_w_per_m_k": [0.768, 0.925, 0.919], "by_temperature_w_per_m_k": {"100 K": 0.359, "150 K": 0.54, "200 K": 0.682, "250 K": 0.79, "300 K": 0.87, "400 K": 0.976, "500 K": 1.04, "600 K": 1.08}}, "dielectric_response": {"method": "Perturbation theory in r²SCAN+rVV10 by our DFT code, on a shifted 2×2×2 mesh, with the ions' part from the harmonic modes at Γ. One soft mode can dominate that part in a cell.", "known_error": "These weren't themselves checked against measurements. In 356 oxide cells both constants were a median 2% above those of a method in VASP, whose static constant erred by about 25% against measured oxides. That one was 1.6 to 1.8 times too high for five of nine films with much La or Zr, and only 0.4 to 0.6 of the four highest measured constants, those of Nb₂O₅, SrTa₂O₆, LaLuO₃ and a bismuth borate.", "electronic_dielectric_constant": 4.26, "static_dielectric_constant": 14.2, "mean_born_charges_e": {"Al": 2.82, "Hf": 4.26, "N": -2.62, "O": -2.23, "Si": 3.18}}, "run_times": ["r²SCAN+rVV10 relaxation, perturbation theory with a field and Allen–Feldman sums in our DFT code (102 atoms): 517 s on 16 vCPUs (AMD EPYC)."]}